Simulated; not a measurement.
{"formula": "C13H9AgN4O3", "space_group": "Cc", "property": "effective masses", "method": {"name": "r²SCAN+rVV10 without spin–orbit coupling or phonons, as the bare bands' conductivity masses, averaged over each edge's carriers at 300 K", "program": "The DFT code and BoltzTraP2 26.3.1"}, "notes": ["A carrier's mass is the harmonic mean over directions.", "The distance to the next band is the least at one k-point, among the states within 0.1 eV of the edge.", "A density-of-states mass gives the effective density of states at 300 K, and can lie under the conductivity mass where a band isn't parabolic.", "Coordinates of k are in the reciprocal axes of the conventional cell.", "The remaining notes are on the crystal's structure and ground state.", "r²SCAN+rVV10 puts Cu's and Ag's filled d levels too high, so such a compound's gap is typically 0.6 to 1.1 eV too narrow, and can close."], "caution": "Some of these results are doubtful; see the notes after them.", "structure": {"cell": {"a": 13.882, "b": 12.588, "c": 6.883, "beta": 103.44}, "sites": [["Ag", "4a", 0.0007, 0.1819, 0.0146], ["C", "4a", 0.0655, 0.0633, 0.6009], ["C", "4a", 0.1273, 0.1512, 0.6168], ["C", "4a", 0.135, 0.4221, 0.9978], ["C", "4a", 0.1658, 0.4742, 0.519], ["C", "4a", 0.1972, 0.0526, 0.139], ["C", "4a", 0.1992, 0.3405, 0.0894], ["C", "4a", 0.2281, 0.1345, 0.6415], ["C", "4a", 0.2311, 0.1636, 0.1562], ["C", "4a", 0.2615, 0.4487, 0.6303], ["C", "4a", 0.264, 0.0312, 0.6521], ["C", "4a", 0.2963, 0.3667, 0.202], ["C", "4a", 0.327, 0.1898, 0.27], ["C", "4a", 0.326, 0.4735, 0.22], ["O", "4a", 0.4138, 0.2821, 0.868], ["O", "4a", 0.4452, 0.1247, 0.999], ["O", "4a", 0.4785, 0.1603, 0.7131], ["N", "4a", 0.0989, 0.0364, 0.1118], ["N", "4a", 0.1682, 0.2381, 0.0718], ["N", "4a", 0.3578, 0.2885, 0.2962], ["N", "4a", 0.4455, 0.1891, 0.8622], ["H", "4a", 0.0618, 0.4011, 0.9112], ["H", "4a", 0.0962, 0.2303, 0.6124], ["H", "4a", 0.1158, 0.4127, 0.4463], ["H", "4a", 0.2785, 0.2009, 0.6531], ["H", "4a", 0.286, 0.3669, 0.6475], ["H", "4a", 0.3422, 0.0162, 0.6669], ["H", "4a", 0.376, 0.1285, 0.3475], ["H", "4a", 0.3995, 0.493, 0.3075], ["H", "4a", 0.4863, 0.4258, 0.0788]], "relaxed_in": "r²SCAN+rVV10", "starting_structure": "a measured one from the Crystallography Open Database"}, "values": {"electron_mass_mₑ": 1.4, "electron_masses_by_direction_mₑ": {"along b": 0.64, "along c": 2.0, "normal to the bc plane": 17}, "electron_density_of_states_mass_mₑ": 2.2, "effective_density_of_conduction_states_at_300_K_per_cm3": 8.4e+19, "conduction_bottom_at": "Γ", "distance_to_the_next_conduction_band_eV": 0.51, "hole_mass_mₑ": 30, "hole_masses_by_direction_mₑ": {"at 2° from the normal to the bc plane": 23, "along b": 32, "at 2° from c": 38}, "hole_density_of_states_mass_mₑ": 13, "effective_density_of_valence_states_at_300_K_per_cm3": 1.1e+21, "valence_top_at": "zone-boundary point k = (1, 0, 0)", "distance_to_the_next_valence_band_eV": 0.0}, "ground_state": {"method": "r²SCAN+rVV10", "program": "dft", "energy_above_hull_meV_per_atom": 376, "magnetic_order": "none"}, "notes_on_the_results": {"notes": ["The gap of these bands, 1.55 eV, is well under HSE06's with spin–orbit coupling, 2.66, so their edges may be other states than the real ones, or have other shapes.", "The remaining notes are on the crystal's structure and ground state.", "The crystal's relaxation moved far from the starting structure.", "Its volume ends 9% smaller than in the measured structure from which it began. The calculation leaves out thermal and zero-point expansion."], "on_the_method": {"known_error": "We have no test on bands as narrow as its holes', whose masses depend strongly on the functional, and whose real carriers often hop as small polarons."}}, "run_times": {"this_property": ["r²SCAN+rVV10 single point with band energies, 5 runs (60 atoms, 24 k-points): from 19 s (bands at 30 k-points) to 2.4 min (bands at 320 k-points) on 16 vCPUs (AMD EPYC), summing to 8.6 min.", "BoltzTraP2, band interpolation and Boltzmann transport (60 atoms, 4 bands, 463 irreducible k-points): 3 s on 4 vCPUs (Intel Xeon).", "Together these used 2.3 vCPU-hours."]}}